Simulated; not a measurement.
{"formula": "Y4AuC2", "space_group": "Cmcm", "property": "relaxed structure and formation energy", "method": {"name": "r²SCAN", "program": "our DFT code", "known_error": "On alloys and other crystals with few anions or none in our tests, it missed measured formation enthalpies by 0.05 eV per atom and volumes by 1.5% on average. Its competing phases and elements may have used any of our builds. Put on one zero, their energies agreed within 0.13 meV per atom in nine of ten, but about one magnetic run in fifty ended in another state."}, "notes": ["A learned potential took the relaxation's first steps, and DFT finished it. No distortion of lower symmetry was looked for, except any that an order of spins or orbitals brings, so the crystal may be unstable against one.", "The values with spin–orbit coupling rest on a further run, with no atom moved and the spins started along c. All the others leave it out. In our tests on six compounds, our DFT code and VASP differed by 0.01 eV per atom on average in the coupling's effect on the formation energy.", "The hull is built from a list of measured and predicted phases of these elements, in the same method. Most of those were relaxed by a learned potential and then loosely by DFT, which in a few left the potential's cell as it was.", "In our tests the cohesive energies of 22 transition metals missed by 0.4 eV per atom on average, and a compound carries its elements' errors in proportion.", "The states at the Fermi level are averaged over about 0.1 eV.", "A label such as Y1 counts that element's sites, in the structure's order.", "The formation energy is relative to hcp Y (ferromagnetic in r²SCAN, unlike the real metal; the moments lower that metal by about 40 meV per Y atom), fcc Au and graphite.", "Our list of phases has no other structure of this formula, so none was compared.", "r²SCAN can give a metal moments that are too large, or that the real one lacks, and can choose the wrong order."], "caution": "Some of these results are doubtful; see the notes after them.", "values": {"formation_energy_eV_per_atom": -0.524, "energy_above_hull_meV_per_atom": 62, "cohesive_energy_eV_per_atom": 5.54, "band_gap_eV": 0.0, "states_at_fermi_level_per_eV_per_atom": 0.47, "unenhanced_sommerfeld_coefficient_mJ_per_K2_per_mol_of_atoms": 1.1, "density_g_per_cm3": 6.55, "volume_Å3_per_atom": 20.88, "magnetic_order": "antiferromagnetic", "kind_of_order_is_decided_in_this_method": false, "net_moment_μB_per_formula_unit": 0.0, "formation_energy_with_spin_orbit_eV_per_atom": -0.538, "band_gap_with_spin_orbit_eV": 0.0, "states_at_fermi_level_with_spin_orbit_per_eV_per_atom": 0.48, "dimensions_of_bonding": 3, "is_polar": false, "nearest_neighbours_Å": {"Y–C": 2.47, "Y–Au": 2.91}, "neighbours": {"Y1": "4 C at 2.61 Å, 8 Y (2 at 3.50, 4 at 3.68 and 2 at 3.69 Å) and 2 Au at 3.52 Å", "Y2": "2 C at 2.56 Å (144° apart), 2 Au at 2.91 Å and 6 Y (4 at 3.54 and 2 at 3.69 Å)", "Y3": "3 C (1 at 2.47 and 2 at 2.49 Å), 2 Au at 3.04 Å and 10 Y at 3.29 to 3.78 Å", "Au": "8 Y (2 at 2.91, 4 at 3.04 and 2 at 3.52 Å)", "C": "6 Y at 2.47 to 2.61 Å [CY₆ octahedron, angles 83 to 96°]"}, "shortest_distances_of_other_pairs_Å": {"Au–Au": 3.69}, "lowest_mixture_of_other_formulas": [{"formula": "Y3AuC", "space_group": "Pnma", "share_of_atoms": 0.714, "formation_energy_eV_per_atom": -0.637, "structure_is_by_analogy": true}, {"formula": "Y3C4", "space_group": "P4/mnc", "share_of_atoms": 0.2, "formation_energy_eV_per_atom": -0.475, "structure_is_from": "the Materials Project"}, {"formula": "Y2C", "space_group": "R-3m", "share_of_atoms": 0.086, "formation_energy_eV_per_atom": -0.418, "structure_is_from": "the Materials Project"}], "energy_above_that_mixture_meV_per_atom": 62}, "structure": {"cell": {"a": 3.694, "b": 12.224, "c": 12.95}, "sites": [["Y", "4a", 0, 0, 0], ["Y", "4c", 0, 0.4289, 0.25], ["Y", "8f", 0, 0.2644, 0.6041], ["Au", "4c", 0, 0.1129, 0.25], ["C", "8f", 0, 0.3645, 0.0616]], "relaxed_in": "r²SCAN", "before_relaxation": {"source": "a calculated one from the Alexandria database", "space_group": "Cmcm", "cell": {"a": 3.693, "b": 12.257, "c": 12.994}, "sites": [["Y", "4a", 0, 0, 0], ["Y", "4c", 0, 0.4258, 0.25], ["Y", "8f", 0, 0.2651, 0.604], ["Au", "4c", 0, 0.1127, 0.25], ["C", "8f", 0, 0.3649, 0.0614]]}}, "notes_on_the_results": {"notes": ["Through its 4 C, Y1 shares edges with 4 Y, and corners with 12 Y (Y–C–Y 93 to 175°). Through its 2 C, Y2 shares corners with 10 Y (Y–C–Y 89 to 168°). Through its 3 C, Y3 shares edges with 3 Y, and corners with 9 Y (Y–C–Y 89 to 175°). That count leaves out Au.", "The magnetic order is undecided, since the lowest states are too close to rank with confidence."]}, "run_times": {"relaxation_and_ground_state": ["The learned potential PET-MAD, first guess at the structure, which DFT may not use (14 atoms): 16 s on 4 vCPUs (AMD EPYC).", "Our DFT code, r²SCAN single point, 2 runs (14 atoms): 46 s (40 k-points, spin-polarised) and 58 s (225 k-points, light settings) on 4 vCPUs (Intel Xeon).", "Our DFT code, r²SCAN single point, 13 runs: from 8 s (14 atoms, 324 k-points) to 97 s (14 atoms, 324 k-points, spin-polarised) on 16 vCPUs, summing to 6.1 min.", "Our DFT code, r²SCAN relaxation, 4 runs: from 11 s (14 atoms, 180 k-points, 6 steps) to 1.8 min (28 atoms, 162 k-points, spin-polarised, 4 steps) on 16 vCPUs, summing to 3.6 min.", "Our DFT code, r²SCAN single point with band energies (28 atoms, 162 k-points, bands at 87 k-points, spin-polarised): 2.4 min on 16 vCPUs (Intel Xeon).", "Our DFT code, r²SCAN single point with density of states (28 atoms, 32 k-points, 256-point k-mesh for the density of states, spin-polarised): 72 s on 16 vCPUs (Intel Xeon).", "Our DFT code, r²SCAN+SOC single point with density of states (28 atoms, 32 k-points, 256-point k-mesh for the density of states): 4.0 min on 16 vCPUs (Intel Xeon).", "Together these used 4.7 vCPU-hours."]}}